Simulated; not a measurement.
{"layers_of": "NO", "formula": "NO", "series": "Only the coverage changes.", "face": "Ru(10-15)", "about": "Part of a network of reactions for the thermal atomic layer deposition of Ru on itself. The slab was cut from the crystal at rev-vdW-DF2's lattice (a = 2.711, c = 4.276 Å), and is 7.2 Å thick, with its lowest 50% of atoms held. It has narrow (0001) terraces, between steps of both close-packed sorts. In rev-vdW-DF2's tests of this slab with Cl, CO and an adatom, a finer k-mesh than the energies' moved an energy of adsorption by up to 0.01 eV (0.6%), a wider cell (where the site was the same) by 0.01 eV (0.6%), and more held layers by 0.13 eV (7.0%), where the percentages are of those energies' mean size.", "method": "Plane-wave PAW DFT in our DFT code. rev-vdW-DF2 made the structures and vibrations, from starts that learned potentials proposed, and r²SCAN+rVV10, optB88-vdW and RPBE are single points on those structures. optB88-vdW is close kin to rev-vdW-DF2, so their agreement shows little. RPBE has no dispersion, so it binds large fragments too weakly, to the slab and to each other. A star marks what is adsorbed. Energies are electronic, with no zero-point energy unless they say so. PET-MAD ran with D3 dispersion. The slab is Ru80, with its lowest 40 atoms held, in a cell of 1.35 nm² by 22.5 Å, with a dipole correction. Its k-mesh is 2×2 shifted for structures and 3×3 for energies, which are extrapolated from a Gaussian smearing of 0.2 eV. Each energy had a search for lower electronic states. rev-vdW-DF2's also tested for a magnet, and the other methods have spin only where it found one. Each layer is the lowest that was found with every copy whole and touching the slab, and with no atom of the slab over about 1.8 Å from its site. It has to repeat with the cell, so an order that doesn't fit is missed. Copies may not come within bonding distance, of about 1.25 single bonds, except by metal, Si or B atoms, or as bare P. Nothing here tests a layer against breaking up, or against a compound of the film.", "known_errors": ["Against 9 binding energies of H, O and small molecules on Ru, Rh and Ir, derived from measurements, the mean absolute error was 0.33 eV (29% of the mean size) in rev-vdW-DF2, 0.49 (43%) in r²SCAN+rVV10, 0.33 (29%) in optB88-vdW and 0.29 (25%) in RPBE. In rev-vdW-DF2, all of them were too strong. RPBE's error is mostly that of NH₃ and two alkanes, which it binds too weakly or not at all. In rev-vdW-DF2, 7 differences between them of over 0.2 eV (0.61 on average) were 25% off, and 100% had the right sign. So rev-vdW-DF2 missed our pass mark (0.2 eV and 25%, with differences under 50% off and 85% right in sign). Trends between faces are barely tested. No measured case had a halogen, a precursor or a large ligand, or was on Mo or a compound.", "Against the 7 densest layers seen in vacuum on Ru and Rh, the mean absolute error was 0.10 of a layer (17% of the mean size) in rev-vdW-DF2, 0.14 (23%) in r²SCAN+rVV10, 0.10 (17%) in optB88-vdW and 0.08 (14%) in RPBE. Ours end where one more molecule binds by under 30 kT, partly at assumed temperatures, and Cl's and Br's were 56% and 31% too dense in rev-vdW-DF2, though slow sticking may limit the measured ones. Against 2 measured falls of binding with coverage on Ru, the mean absolute error was 0.18 eV (41% of the mean size) in rev-vdW-DF2, 0.15 (34%) in r²SCAN+rVV10, 0.18 (40%) in optB88-vdW and 0.07 (16%) in RPBE. So rev-vdW-DF2 met our pass mark (20% in the layers, and 0.2 eV and 50% in the falls). No measured case was of a large ligand, or on Mo or a compound.", "For 42 random fragments and faces, a search twice as long from another seed differed by 0.010 eV a copy on average over 216 counts (4% of their mean change with coverage), and 0.24 at worst, where no atom of the slab had moved by over 0.8 Å. Where one had, it was 0.037 eV a copy on average over 69 counts (11% of their mean change with coverage), and 0.23 at worst.", "In 54 random cases with no spin in the narrower cells, VASP's r²SCAN+rVV10 gave the changes in a copy's mean energy with coverage within 0.011 eV of this program's on average (2.4% of their mean size), and 0.05 eV at worst."], "search": "At each count the learned potential PET-MAD began 64 to 128 relaxations, of ordered and random arrangements and of changes to the lowest. Another learned potential also ranked the lowest, with short anneals. DFT relaxed up to 5 of each count, and a lower one may exist.", "reaction": "NO(g) → NO*", "how_to_read": "A further copy's energy is the mean for those added since the row before. Structures have z from the clean slab's highest atom. Only the last listed copy vibrates, with everything else still, and it needn't be a typical one.", "clean_face_in_rev-vdW-DF2": {"sides_Å": [[12.57, 0.0], [-1.17, 10.78]], "repeats_of_its_smallest_cell": 4, "work_function_eV": 4.87, "highest_atoms_Å": "Ru 11.09 9.38 -2.29; Ru 11.38 6.69 -2.30; Ru 11.67 3.99 -2.30; Ru 11.97 1.30 -2.30; Ru 3.05 8.51 -1.58; Ru 3.34 5.82 -1.58; Ru 3.63 3.12 -1.58; Ru 3.93 0.43 -1.58; Ru 9.04 7.80 -1.49; Ru 9.34 5.10 -1.49; Ru 9.63 2.41 -1.49; Ru 8.75 10.49 -1.49; Ru 0.99 6.92 -0.91; Ru 1.29 4.23 -0.91; Ru 1.58 1.53 -0.91; Ru 0.70 9.62 -0.91; Ru 6.67 8.90 -0.76; Ru 6.97 6.21 -0.76; Ru 7.26 3.52 -0.76; Ru 7.55 0.82 -0.76; Ru 11.30 8.04 -0.15; Ru 11.60 5.35 -0.15; Ru 11.89 2.65 -0.15; Ru 11.01 10.74 -0.15; Ru 4.74 7.33 0.00; Ru 5.03 4.64 0.00; Ru 5.32 1.94 0.00; Ru 4.44 10.03 0.00"}, "layers": [{"copies": 1, "per_nm²": 0.7, "each_further_copy_eV": {"rev-vdW-DF2": -3.22, "r²SCAN+rVV10": -3.38, "optB88-vdW": -3.13, "RPBE": -2.26, "range": "1.12 eV, 37% of their mean size (0.25 eV without RPBE)", "signs": "agree"}, "in_rev-vdW-DF2": {"copies_by_their_bonds": {"N to 3 Ru; O to 2 Ru": 1}, "bonds_to_the_slab_Å": {"N–Ru": "1.99 to 2.06", "O–Ru": "2.19"}, "mean_bader_charge_e": -1.08, "work_function_eV": 4.94, "largest_move_of_a_slab_atom_Å": 0.12, "the_last_copy's_wavenumbers_cm-1": "265 266 382 496 527 684", "structure_Å": "N 8.67 9.12 -0.11; O 9.71 9.23 0.84"}}, {"copies": 4, "per_nm²": 3.0, "each_further_copy_eV": {"rev-vdW-DF2": -3.03, "r²SCAN+rVV10": -3.09, "optB88-vdW": -2.96, "RPBE": -2.35, "range": "0.74 eV, 26% of their mean size (0.13 eV without RPBE)", "signs": "agree"}, "mean_of_all_copies_eV": {"rev-vdW-DF2": -3.08, "r²SCAN+rVV10": -3.16, "optB88-vdW": -3.0, "RPBE": -2.33}, "in_rev-vdW-DF2": {"copies_by_their_bonds": {"N to 2 Ru": 2, "N to 3 Ru; O to 2 Ru": 2}, "bonds_to_the_slab_Å": {"N–Ru": "1.94 to 2.07", "O–Ru": "2.17 to 2.19"}, "to_the_nearest_other_copy_Å": "2.81 to 5.34", "mean_bader_charge_e": -0.78, "work_function_eV": 5.49, "largest_move_of_a_slab_atom_Å": 0.18, "the_last_copy_is_bonded": "N to 2 Ru", "the_last_copy's_wavenumbers_cm-1": "53 183 280 373 495 1550", "structure_Å": "N 5.24 0.53 1.49; O 5.07 0.36 2.67; N 8.68 9.12 -0.09; O 9.72 9.24 0.85; N 9.28 3.73 -0.07; O 10.33 3.84 0.86; N 4.98 3.33 1.53; O 4.80 3.44 2.71"}}, {"copies": 6, "per_nm²": 4.4, "each_further_copy_eV": {"rev-vdW-DF2": -2.88, "r²SCAN+rVV10": -2.91, "optB88-vdW": -2.81, "RPBE": -2.26, "range": "0.65 eV, 24% of their mean size (0.10 eV without RPBE)", "signs": "agree"}, "mean_of_all_copies_eV": {"rev-vdW-DF2": -3.01, "r²SCAN+rVV10": -3.08, "optB88-vdW": -2.94, "RPBE": -2.3}, "in_rev-vdW-DF2": {"copies_by_their_bonds": {"N to 2 Ru": 4, "N to 3 Ru; O to 2 Ru": 2}, "bonds_to_the_slab_Å": {"N–Ru": "1.96 to 2.07", "O–Ru": "2.17"}, "to_the_nearest_other_copy_Å": "2.74 to 4.45", "mean_bader_charge_e": -0.64, "work_function_eV": 5.68, "largest_move_of_a_slab_atom_Å": 0.17, "the_last_copy_is_bonded": "N to 2 Ru", "the_last_copy's_wavenumbers_cm-1": "55 236 354 410 549 1602", "structure_Å": "N 5.06 0.55 1.52; O 4.74 0.52 2.67; N 4.47 5.94 1.52; O 4.15 5.90 2.67; N 9.28 3.73 -0.06; O 10.34 3.85 0.86; N 8.70 9.12 -0.06; O 9.75 9.24 0.86; N 5.18 3.29 1.61; O 5.21 3.29 2.80; N 4.60 8.68 1.61; O 4.63 8.68 2.80"}}, {"copies": 8, "per_nm²": 5.9, "each_further_copy_eV": {"rev-vdW-DF2": -2.83, "r²SCAN+rVV10": -2.81, "optB88-vdW": -2.8, "RPBE": -2.48, "range": "0.35 eV, 13% of their mean size (0.03 eV without RPBE)", "signs": "agree"}, "mean_of_all_copies_eV": {"rev-vdW-DF2": -2.97, "r²SCAN+rVV10": -3.01, "optB88-vdW": -2.9, "RPBE": -2.35}, "in_rev-vdW-DF2": {"copies_by_their_bonds": {"N to 2 Ru": 7, "N to 3 Ru; O to 2 Ru": 1}, "bonds_to_the_slab_Å": {"N–Ru": "1.94 to 2.06", "O–Ru": "2.21"}, "to_the_nearest_other_copy_Å": "2.74 to 2.97", "mean_bader_charge_e": -0.49, "work_function_eV": 6.04, "largest_move_of_a_slab_atom_Å": 0.21, "the_last_copy_is_bonded": "N to 2 Ru", "the_last_copy's_wavenumbers_cm-1": "49 227 389 408 539 1598", "structure_Å": "N 11.13 6.70 1.45; O 10.80 6.73 2.59; N 11.74 1.23 1.45; O 11.44 1.13 2.60; N 5.22 3.29 1.59; O 5.27 3.30 2.78; N 8.71 9.13 -0.09; O 9.70 9.23 0.85; N 5.13 0.55 1.52; O 4.86 0.51 2.69; N 4.52 5.95 1.52; O 4.24 5.93 2.68; N 4.72 8.69 1.59; O 4.83 8.70 2.78; N -0.73 4.01 1.48; O -0.65 4.02 2.67"}}, {"copies": 10, "per_nm²": 7.4, "each_further_copy_eV": {"rev-vdW-DF2": -2.47, "r²SCAN+rVV10": -2.49, "optB88-vdW": -2.41, "RPBE": -1.61, "range": "0.88 eV, 39% of their mean size (0.08 eV without RPBE)", "signs": "agree"}, "mean_of_all_copies_eV": {"rev-vdW-DF2": -2.87, "r²SCAN+rVV10": -2.9, "optB88-vdW": -2.8, "RPBE": -2.2}, "in_rev-vdW-DF2": {"copies_by_their_bonds": {"N to 2 Ru": 6, "N to 3 Ru; O to 2 Ru": 2, "N to 3 Ru": 2}, "bonds_to_the_slab_Å": {"N–Ru": "1.96 to 2.09", "O–Ru": "2.35"}, "to_the_nearest_other_copy_Å": "2.74 to 3.07", "mean_bader_charge_e": -0.54, "work_function_eV": 6.17, "largest_move_of_a_slab_atom_Å": 0.21, "the_last_copy_is_bonded": "N to 3 Ru", "the_last_copy's_wavenumbers_cm-1": "152 160 300 386 424 1448", "structure_Å": "N 4.50 5.94 1.53; O 4.20 5.90 2.68; N 9.25 3.73 -0.07; O 10.11 3.83 0.93; N 8.66 9.12 -0.07; O 9.52 9.21 0.93; N 11.91 1.29 1.53; O 11.81 1.28 2.72; N 11.32 6.68 1.53; O 11.22 6.67 2.72; N 5.08 0.55 1.53; O 4.78 0.51 2.68; N 5.19 3.29 1.61; O 5.23 3.29 2.79; N 4.60 8.68 1.61; O 4.64 8.68 2.79; N 0.38 4.13 0.99; O 0.88 4.18 2.10; N -0.20 9.52 0.99; O 0.30 9.57 2.10"}}, {"copies": 12, "per_nm²": 8.9, "each_further_copy_eV": {"rev-vdW-DF2": -2.53, "r²SCAN+rVV10": -2.52, "optB88-vdW": -2.53, "RPBE": -1.84, "range": "0.69 eV, 29% of their mean size (0.01 eV without RPBE)", "signs": "agree"}, "mean_of_all_copies_eV": {"rev-vdW-DF2": -2.81, "r²SCAN+rVV10": -2.84, "optB88-vdW": -2.76, "RPBE": -2.14}, "in_rev-vdW-DF2": {"copies_by_their_bonds": {"N to 2 Ru": 10, "N to 3 Ru": 1, "N to 3 Ru; O to 2 Ru": 1}, "bonds_to_the_slab_Å": {"N–Ru": "1.94 to 2.09", "O–Ru": "2.30 to 2.35"}, "to_the_nearest_other_copy_Å": "2.73 to 2.98", "mean_bader_charge_e": -0.46, "work_function_eV": 6.23, "largest_move_of_a_slab_atom_Å": 0.29, "the_last_copy_is_bonded": "N to 2 Ru", "the_last_copy's_wavenumbers_cm-1": "65 237 386 415 542 1615", "structure_Å": "N 11.39 6.68 1.47; O 11.38 6.68 2.65; N 11.94 1.31 1.45; O 11.94 1.32 2.63; N 7.18 10.31 0.80; O 7.56 10.35 1.93; N 7.62 7.58 0.71; O 8.04 7.59 1.82; N 8.06 2.27 0.78; O 8.40 2.32 1.92; N 11.22 3.95 1.40; O 10.86 3.91 2.53; N 3.86 8.61 1.51; O 3.39 8.57 2.60; N 6.91 4.85 0.89; O 7.23 4.90 2.06; N 4.64 0.57 1.42; O 3.96 0.58 2.41; N 4.11 5.89 1.43; O 3.52 5.72 2.45; N 3.59 3.15 0.38; O 2.33 3.03 0.81; N -1.80 9.35 1.44; O -2.10 9.32 2.59"}}, {"copies": 16, "per_nm²": 11.8, "each_further_copy_eV": {"rev-vdW-DF2": -2.2, "r²SCAN+rVV10": -2.22, "optB88-vdW": -2.17, "RPBE": -1.38, "range": "0.84 eV, 42% of their mean size (0.05 eV without RPBE)", "signs": "agree"}, "mean_of_all_copies_eV": {"rev-vdW-DF2": -2.66, "r²SCAN+rVV10": -2.68, "optB88-vdW": -2.61, "RPBE": -1.95}, "in_rev-vdW-DF2": {"copies_by_their_bonds": {"N to 2 Ru": 15, "N to 3 Ru": 1}, "bonds_to_the_slab_Å": {"N–Ru": "1.95 to 2.14"}, "to_the_nearest_other_copy_Å": "2.69 to 2.76", "mean_bader_charge_e": -0.4, "work_function_eV": 6.41, "largest_move_of_a_slab_atom_Å": 0.36, "the_last_copy_is_bonded": "N to 2 Ru", "the_last_copy's_wavenumbers_cm-1": "96 242 351 395 562 1592", "structure_Å": "N 11.23 3.94 1.46; O 11.13 3.92 2.64; N 11.40 1.23 1.43; O 11.12 1.21 2.58; N 4.71 3.21 1.54; O 4.46 3.18 2.70; N 5.27 0.58 1.59; O 5.26 0.57 2.78; N 10.60 9.33 1.45; O 10.42 9.30 2.62; N 10.78 6.62 1.43; O 10.50 6.59 2.58; N 4.18 8.64 1.55; O 3.94 8.63 2.71; N 7.49 7.60 0.76; O 7.82 7.62 1.90; N 4.50 5.97 1.57; O 4.36 5.94 2.75; N 1.60 2.90 0.76; O 1.79 2.92 1.94; N 1.39 5.60 0.74; O 1.63 5.63 1.90; N 2.01 0.22 0.73; O 2.30 0.25 1.89; N 1.02 8.29 0.77; O 1.22 8.31 1.94; N 7.03 4.85 0.87; O 7.40 4.89 2.02; N 7.07 10.31 0.82; O 7.36 10.35 1.97; N 8.10 2.28 0.74; O 8.43 2.34 1.89"}}, {"copies": 18, "per_nm²": 13.3, "each_further_copy_eV": {"rev-vdW-DF2": -1.22, "r²SCAN+rVV10": -1.23, "optB88-vdW": -1.15, "RPBE": -0.14, "range": "1.09 eV, 117% of their mean size (0.08 eV without RPBE)", "signs": "agree"}, "mean_of_all_copies_eV": {"rev-vdW-DF2": -2.5, "r²SCAN+rVV10": -2.52, "optB88-vdW": -2.45, "RPBE": -1.75}, "in_rev-vdW-DF2": {"copies_by_their_bonds": {"N to 3 Ru": 8, "N to 2 Ru": 6, "N to 1 Ru": 4}, "bonds_to_the_slab_Å": {"N–Ru": "1.78 to 2.49"}, "to_the_nearest_other_copy_Å": "2.60 to 2.79", "mean_bader_charge_e": -0.39, "work_function_eV": 6.28, "largest_move_of_a_slab_atom_Å": 0.39, "the_last_copy_is_bonded": "N to 3 Ru", "the_last_copy's_wavenumbers_cm-1": "181 215 357 426 457 1504", "structure_Å": "N 5.78 8.72 1.20; O 6.17 8.74 2.34; N 10.82 9.37 1.47; O 10.80 9.35 2.65; N 11.04 6.62 1.47; O 11.01 6.64 2.65; N 6.99 4.85 0.84; O 7.40 4.90 1.98; N 6.63 0.80 1.21; O 7.01 0.86 2.35; N 11.73 1.28 1.46; O 11.74 1.28 2.65; N 3.82 7.13 1.84; O 3.67 7.18 3.00; N 11.37 3.97 1.47; O 11.39 3.95 2.65; N 0.74 8.25 0.78; O 1.07 8.28 1.94; N 8.65 2.49 0.42; O 8.99 2.53 1.57; N 4.42 4.57 1.89; O 4.33 4.57 3.04; N 3.41 9.91 1.92; O 3.28 9.89 3.07; N 1.41 5.61 0.68; O 1.62 5.62 1.85; N 1.87 0.20 0.72; O 2.11 0.22 1.89; N 4.38 1.95 1.84; O 4.24 1.88 3.00; N 1.57 2.91 0.74; O 1.82 2.94 1.90; N 7.84 10.40 0.40; O 8.20 10.44 1.55; N 8.13 7.50 0.41; O 8.45 7.55 1.57"}}, {"copies": 20, "per_nm²": 14.8, "each_further_copy_eV": {"rev-vdW-DF2": -1.11, "r²SCAN+rVV10": -1.14, "optB88-vdW": -1.07, "RPBE": 0.05, "range": "1.19 eV, 141% of their mean size (0.07 eV without RPBE)", "signs": "differ, but only by RPBE's"}, "mean_of_all_copies_eV": {"rev-vdW-DF2": -2.36, "r²SCAN+rVV10": -2.39, "optB88-vdW": -2.31, "RPBE": -1.57}, "in_rev-vdW-DF2": {"copies_by_their_bonds": {"N to 3 Ru": 11, "N to 2 Ru": 5, "N to 1 Ru": 4}, "bonds_to_the_slab_Å": {"N–Ru": "1.80 to 2.48"}, "to_the_nearest_other_copy_Å": "2.61 to 2.74", "mean_bader_charge_e": -0.39, "work_function_eV": 6.23, "largest_move_of_a_slab_atom_Å": 0.4, "the_last_copy_is_bonded": "N to 2 Ru", "the_last_copy's_wavenumbers_cm-1": "85 277 400 438 579 1635", "structure_Å": "N 7.85 10.39 0.40; O 8.20 10.43 1.56; N 8.73 2.37 0.38; O 9.08 2.39 1.54; N 1.88 0.20 0.70; O 2.11 0.23 1.87; N 1.43 2.88 0.72; O 1.78 2.92 1.88; N 9.54 5.12 0.47; O 8.99 5.06 1.53; N 6.63 0.73 1.22; O 7.01 0.78 2.36; N 8.15 7.64 0.38; O 8.50 7.69 1.54; N 1.04 5.57 0.72; O 1.45 5.61 1.86; N 4.26 1.84 1.91; O 4.24 1.84 3.08; N 11.26 6.78 1.59; O 11.27 6.77 2.77; N 0.84 8.27 0.73; O 1.19 8.31 1.88; N 5.75 8.78 1.21; O 6.13 8.81 2.36; N 6.39 3.46 1.16; O 6.76 3.49 2.31; N 3.96 4.52 1.90; O 3.87 4.52 3.06; N 3.38 9.91 1.93; O 3.32 9.90 3.08; N 6.11 6.07 1.16; O 6.47 6.13 2.31; N 3.65 7.20 1.89; O 3.59 7.19 3.05; N 11.73 1.23 1.48; O 11.71 1.22 2.67; N 11.58 3.88 1.59; O 11.59 3.89 2.77; N 10.85 9.40 1.48; O 10.82 9.40 2.67"}}, {"copies": 24, "per_nm²": 17.7, "each_further_copy_eV": {"rev-vdW-DF2": 0.1, "r²SCAN+rVV10": 0.06, "optB88-vdW": 0.26, "RPBE": 1.48, "range": "1.42 eV, 299% of their mean size (0.20 eV without RPBE)", "signs": "agree"}, "mean_of_all_copies_eV": {"rev-vdW-DF2": -1.95, "r²SCAN+rVV10": -1.98, "optB88-vdW": -1.88, "RPBE": -1.06}, "in_rev-vdW-DF2": {"copies_by_their_bonds": {"N to 3 Ru": 16, "N to 1 Ru": 8}, "bonds_to_the_slab_Å": {"N–Ru": "1.84 to 2.11"}, "to_the_nearest_other_copy_Å": "2.05 to 2.52", "mean_bader_charge_e": -0.39, "work_function_eV": 5.96, "largest_move_of_a_slab_atom_Å": 0.33, "the_last_copy_is_bonded": "N to 3 Ru", "the_last_copy's_wavenumbers_cm-1": "326 343 424 547 575 1393", "structure_Å": "N 2.82 0.31 0.19; O 2.97 0.32 1.40; N 4.25 4.55 1.93; O 4.25 4.55 3.09; N 4.54 1.85 1.93; O 4.54 1.85 3.09; N 6.47 3.43 1.24; O 6.85 3.47 2.38; N 10.97 2.56 1.83; O 11.11 2.57 2.98; N -0.03 6.81 1.06; O 0.35 6.86 2.20; N -0.32 9.51 1.06; O 0.06 9.55 2.20; N 3.96 7.24 1.93; O 3.96 7.24 3.09; N 3.66 9.94 1.93; O 3.66 9.94 3.09; N 6.18 6.12 1.24; O 6.56 6.16 2.38; N 6.76 0.73 1.24; O 7.14 0.77 2.38; N 10.67 5.25 1.83; O 10.82 5.27 2.98; N 10.09 10.64 1.82; O 10.23 10.66 2.97; N 1.94 8.39 0.19; O 2.10 8.41 1.40; N 8.43 5.00 0.36; O 8.65 5.03 1.56; N 8.73 2.31 0.36; O 8.94 2.33 1.56; N 5.89 8.82 1.24; O 6.27 8.86 2.38; N 10.38 7.95 1.83; O 10.53 7.96 2.98; N 8.14 7.70 0.36; O 8.36 7.72 1.56; N 7.85 10.39 0.36; O 8.07 10.41 1.56; N 0.27 4.12 1.06; O 0.65 4.16 2.20; N 0.56 1.42 1.06; O 0.94 1.47 2.20; N 2.53 3.00 0.19; O 2.68 3.02 1.40; N 2.24 5.70 0.19; O 2.39 5.71 1.40"}}], "denser_layers": "With 25 copies PET-MAD's relaxations left no such layer: two copies came within bonding distance (31 starts); a copy rose out of contact with the slab (1 start). DFT didn't try that count. So the last row is where the search ended, and a real layer may saturate before or after it.", "whether_the_methods_agree_on_further_copies": {"margin_eV": 0.05, "on_each_member's_sign": {"agree": 9, "disagree": 1}, "on_each_pair's_order": {"agree": 39, "disagree": 4, "too_close_to_tell": 2}}, "run_times": ["a search for a fragment's layers with the learned potential PET-MAD (136 atoms): 6,133 s on 16 vCPUs (AMD EPYC).", "anneals by molecular dynamics, and relaxations with a learned potential, and not DFT, 10 runs (82 to 128 atoms): 48 to 143 s each on one shared H100.", "relaxations with a learned potential, and not DFT, 10 runs (82 to 128 atoms): 2 to 3 s each on one shared H100.", "rev-vdW-DF2 relaxation of a slab in our DFT code, 43 runs (80 to 128 atoms): 45 to 251 s each on 16 vCPUs (AMD EPYC, Intel Xeon).", "rev-vdW-DF2 single point on a slab in our DFT code, with a search for lower electronic states, 12 runs (80 to 128 atoms): 29 to 772 s each on 16 vCPUs (AMD EPYC, Intel Xeon).", "r²SCAN+rVV10 single point on a slab in our DFT code, with a search for lower electronic states, 11 runs (80 to 128 atoms): 156 to 364 s each on 16 vCPUs (AMD EPYC).", "optB88-vdW single point on a slab in our DFT code, with a search for lower electronic states, 11 runs (80 to 128 atoms): 48 to 93 s each on 16 vCPUs (AMD EPYC, Intel Xeon).", "RPBE single point on a slab in our DFT code, with a search for lower electronic states, 11 runs (80 to 128 atoms): 37 to 67 s each on 16 vCPUs (AMD EPYC).", "rev-vdW-DF2 force constants of an adsorbate by finite differences in our DFT code, 10 runs (82 to 128 atoms): 195 to 509 s each on 16 vCPUs (AMD EPYC, Intel Xeon)."]}